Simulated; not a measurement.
{"series": "Quadrupole couplings: split H₂ molecules in amorphous In–Zn oxide (In:Zn = 1:5)", "what_changes": "the site", "about": "These values are gathered from the members' own records, and the series may have further members that aren't given here. A pair of members is compared in the methods that have both. The methods disagree on it if two put it in opposite orders, each by more than any stated margin, and it's otherwise too close to tell if one is within that margin. Signs are counted likewise. A percentage is null where the mean size is within the margin. Agreement between methods doesn't show that they're right.", "quantities": [{"quantity": "the size of ²H's C_Q at a hydroxyl's H at charge 0, in MHz", "methods_and_checks": ["Plane-wave PAW DFT in VASP 6.6.1, with the potentials In_d, Ga_d_GW, Zn, O and H, at 450 eV, in a periodic amorphous cell of about 72 metal atoms, made self-consistent at the one k-point (¼, ¼, ¼). Each run begins with a rough one in PBEsol, which in a charged cell gives a BRMIX warning, as it starts from neutral atoms. Every run is a single point at a structure that r²SCAN relaxed in our DFT code, in a cell that a learned potential had quenched. A defect's structure is a minimum from a search about one site. It needn't be the lowest there, nor its charge the stable one. The cell has one defect for about 100 O, and a uniform background cancels any charge. Its O are matched to the perfect film's by the least movement, which also names any vacant site, and a distance from the defect is from the nearest of that site and its H. r²SCAN and LAK are meta-GGAs, and HSE06 is a screened hybrid. A quadrupole coupling, as NMR sees it, is C_Q = eQV_zz/h, where V_zz is the largest principal value in size of the electric field gradient at the nucleus, with the atoms at rest and no spin. η is that tensor's asymmetry, from 0 to 1, and near 1 the sign of C_Q means little. Q is 2.85783 for ²H, −25.58 for ¹⁷O, 772 for ¹¹⁵In, 107 for ⁷¹Ga and 122 for ⁶⁷Zn, in mb (Pyykkö, Mol. Phys. 116, 1328, 2018), the last good to 8%. The cores are frozen, so their polarisation is left out. The atoms described are any H, any hydroxyl's O, the nearest metal to any H on metal and, where electrons are trapped, the nearby metal or pair of metals whose spheres gain most s electrons in r²SCAN. Beside an H, those must also match the metals that hold the electrons in our DFT code. If that leaves no O or no metal, the most changed one is added, which is that within 4 Å whose 1s level the defect moves most, up or down. In, Ga and Zn count as bonded to O within 2.65, 2.35 and 2.5 Å, and to H within 2.45, 2.2 and 2.25, and H to O within 1.3. Against PySCF's r²SCAN with all electrons in 11 small molecules, the gradients at In, Ga and Zn were on average 10 to 12% too small with the usual potentials, and 2 to 4% with semicore ones, which free the next s and p shells. With either they were about 4% too small at O, and 3% too large at H. In four cells of amorphous InGaZnO₄, semicore potentials raised In's by 10%, Ga's by 9% and Zn's by 4%. No value here is corrected for that. In five defects' cells with the usual potentials, a cutoff of 600 eV or four k-points moved an element's in r²SCAN by under 1% on average. No larger cell was tried, and no second code has repeated a film. Against seven measured couplings of Zn, Ga and O in crystalline oxides and hydroxides, r²SCAN's median miss was 20%, which misses our bar of 15%, LAK's 20% and HSE06's 18%. r²SCAN's were 20 to 26% too small at three Ga, 43% at the one Zn, and up to 17% too large at three O. With semicore potentials, which we tried afterwards, its median miss was 18%. We found none at In or H, or in a film."], "members": [{"member": "cell 1, site 123, H 150 (InZn2)", "note": "Its form leaves a lasting rearrangement of the film.", "r²SCAN": 0.229, "LAK": 0.226, "HSE06": 0.231}, {"member": "cell 6, site 131, H 151 (Zn3)", "r²SCAN": 0.248, "LAK": 0.247, "HSE06": 0.25}], "agreement": {"margin": 0.002, "all methods": {"on_each_member's_sign": {"agree": 2, "disagree": 0}, "on_each_pair's_order": {"agree": 1, "disagree": 0}}, "LAK against r²SCAN": {"on_each_member's_sign": {"agree": 2, "disagree": 0}, "on_each_pair's_order": {"agree": 1, "disagree": 0}, "mean_difference": -0.002, "mean_absolute_difference_as_percent_of_the_mean_size": 0.8, "mean_absolute_difference_in_changes_between_members_as_percent_of_their_mean_size": 10.5}, "HSE06 against r²SCAN": {"on_each_member's_sign": {"agree": 2, "disagree": 0}, "on_each_pair's_order": {"agree": 1, "disagree": 0}, "mean_difference": 0.002, "mean_absolute_difference_as_percent_of_the_mean_size": 0.8, "mean_absolute_difference_in_changes_between_members_as_percent_of_their_mean_size": 0.0}}}, {"quantity": "the size of ²H's C_Q at an H on metal at charge 0, in MHz", "methods_and_checks": ["Plane-wave PAW DFT in VASP 6.6.1, with the potentials In_d, Ga_d_GW, Zn, O and H, at 450 eV, in a periodic amorphous cell of about 72 metal atoms, made self-consistent at the one k-point (¼, ¼, ¼). Each run begins with a rough one in PBEsol, which in a charged cell gives a BRMIX warning, as it starts from neutral atoms. Every run is a single point at a structure that r²SCAN relaxed in our DFT code, in a cell that a learned potential had quenched. A defect's structure is a minimum from a search about one site. It needn't be the lowest there, nor its charge the stable one. The cell has one defect for about 100 O, and a uniform background cancels any charge. Its O are matched to the perfect film's by the least movement, which also names any vacant site, and a distance from the defect is from the nearest of that site and its H. r²SCAN and LAK are meta-GGAs, and HSE06 is a screened hybrid. A quadrupole coupling, as NMR sees it, is C_Q = eQV_zz/h, where V_zz is the largest principal value in size of the electric field gradient at the nucleus, with the atoms at rest and no spin. η is that tensor's asymmetry, from 0 to 1, and near 1 the sign of C_Q means little. Q is 2.85783 for ²H, −25.58 for ¹⁷O, 772 for ¹¹⁵In, 107 for ⁷¹Ga and 122 for ⁶⁷Zn, in mb (Pyykkö, Mol. Phys. 116, 1328, 2018), the last good to 8%. The cores are frozen, so their polarisation is left out. The atoms described are any H, any hydroxyl's O, the nearest metal to any H on metal and, where electrons are trapped, the nearby metal or pair of metals whose spheres gain most s electrons in r²SCAN. Beside an H, those must also match the metals that hold the electrons in our DFT code. If that leaves no O or no metal, the most changed one is added, which is that within 4 Å whose 1s level the defect moves most, up or down. In, Ga and Zn count as bonded to O within 2.65, 2.35 and 2.5 Å, and to H within 2.45, 2.2 and 2.25, and H to O within 1.3. Against PySCF's r²SCAN with all electrons in 11 small molecules, the gradients at In, Ga and Zn were on average 10 to 12% too small with the usual potentials, and 2 to 4% with semicore ones, which free the next s and p shells. With either they were about 4% too small at O, and 3% too large at H. In four cells of amorphous InGaZnO₄, semicore potentials raised In's by 10%, Ga's by 9% and Zn's by 4%. No value here is corrected for that. In five defects' cells with the usual potentials, a cutoff of 600 eV or four k-points moved an element's in r²SCAN by under 1% on average. No larger cell was tried, and no second code has repeated a film. Against seven measured couplings of Zn, Ga and O in crystalline oxides and hydroxides, r²SCAN's median miss was 20%, which misses our bar of 15%, LAK's 20% and HSE06's 18%. r²SCAN's were 20 to 26% too small at three Ga, 43% at the one Zn, and up to 17% too large at three O. With semicore potentials, which we tried afterwards, its median miss was 18%. We found none at In or H, or in a film."], "members": [{"member": "cell 1, site 123, H 151 (Zn)", "note": "Its form leaves a lasting rearrangement of the film.", "r²SCAN": 0.054, "LAK": 0.056, "HSE06": 0.055}, {"member": "cell 6, site 131, H 150 (Zn2)", "r²SCAN": 0.046, "LAK": 0.047, "HSE06": 0.048}], "agreement": {"margin": 0.002, "all methods": {"on_each_member's_sign": {"agree": 2, "disagree": 0}, "on_each_pair's_order": {"agree": 1, "disagree": 0}}, "LAK against r²SCAN": {"on_each_member's_sign": {"agree": 2, "disagree": 0}, "on_each_pair's_order": {"agree": 1, "disagree": 0}, "mean_difference": 0.0015, "mean_absolute_difference_as_percent_of_the_mean_size": 3.0, "mean_absolute_difference_in_changes_between_members_as_percent_of_their_mean_size": 12.5}, "HSE06 against r²SCAN": {"on_each_member's_sign": {"agree": 2, "disagree": 0}, "on_each_pair's_order": {"agree": 1, "disagree": 0}, "mean_difference": 0.0015, "mean_absolute_difference_as_percent_of_the_mean_size": 3.0, "mean_absolute_difference_in_changes_between_members_as_percent_of_their_mean_size": 12.5}}}, {"quantity": "the size of ¹⁷O's C_Q at a hydroxyl's O at charge 0, in MHz", "methods_and_checks": ["Plane-wave PAW DFT in VASP 6.6.1, with the potentials In_d, Ga_d_GW, Zn, O and H, at 450 eV, in a periodic amorphous cell of about 72 metal atoms, made self-consistent at the one k-point (¼, ¼, ¼). Each run begins with a rough one in PBEsol, which in a charged cell gives a BRMIX warning, as it starts from neutral atoms. Every run is a single point at a structure that r²SCAN relaxed in our DFT code, in a cell that a learned potential had quenched. A defect's structure is a minimum from a search about one site. It needn't be the lowest there, nor its charge the stable one. The cell has one defect for about 100 O, and a uniform background cancels any charge. Its O are matched to the perfect film's by the least movement, which also names any vacant site, and a distance from the defect is from the nearest of that site and its H. r²SCAN and LAK are meta-GGAs, and HSE06 is a screened hybrid. A quadrupole coupling, as NMR sees it, is C_Q = eQV_zz/h, where V_zz is the largest principal value in size of the electric field gradient at the nucleus, with the atoms at rest and no spin. η is that tensor's asymmetry, from 0 to 1, and near 1 the sign of C_Q means little. Q is 2.85783 for ²H, −25.58 for ¹⁷O, 772 for ¹¹⁵In, 107 for ⁷¹Ga and 122 for ⁶⁷Zn, in mb (Pyykkö, Mol. Phys. 116, 1328, 2018), the last good to 8%. The cores are frozen, so their polarisation is left out. The atoms described are any H, any hydroxyl's O, the nearest metal to any H on metal and, where electrons are trapped, the nearby metal or pair of metals whose spheres gain most s electrons in r²SCAN. Beside an H, those must also match the metals that hold the electrons in our DFT code. If that leaves no O or no metal, the most changed one is added, which is that within 4 Å whose 1s level the defect moves most, up or down. In, Ga and Zn count as bonded to O within 2.65, 2.35 and 2.5 Å, and to H within 2.45, 2.2 and 2.25, and H to O within 1.3. Against PySCF's r²SCAN with all electrons in 11 small molecules, the gradients at In, Ga and Zn were on average 10 to 12% too small with the usual potentials, and 2 to 4% with semicore ones, which free the next s and p shells. With either they were about 4% too small at O, and 3% too large at H. In four cells of amorphous InGaZnO₄, semicore potentials raised In's by 10%, Ga's by 9% and Zn's by 4%. No value here is corrected for that. In five defects' cells with the usual potentials, a cutoff of 600 eV or four k-points moved an element's in r²SCAN by under 1% on average. No larger cell was tried, and no second code has repeated a film. Against seven measured couplings of Zn, Ga and O in crystalline oxides and hydroxides, r²SCAN's median miss was 20%, which misses our bar of 15%, LAK's 20% and HSE06's 18%. r²SCAN's were 20 to 26% too small at three Ga, 43% at the one Zn, and up to 17% too large at three O. With semicore potentials, which we tried afterwards, its median miss was 18%. We found none at In or H, or in a film."], "members": [{"member": "cell 1, site 123, O 137 (InZn2)", "note": "Its form leaves a lasting rearrangement of the film.", "r²SCAN": 4.35, "LAK": 4.6, "HSE06": 4.4}, {"member": "cell 6, site 131, O 131 (Zn3)", "r²SCAN": 5.19, "LAK": 5.49, "HSE06": 5.25}], "agreement": {"margin": 0.02, "all methods": {"on_each_member's_sign": {"agree": 2, "disagree": 0}, "on_each_pair's_order": {"agree": 1, "disagree": 0}}, "LAK against r²SCAN": {"on_each_member's_sign": {"agree": 2, "disagree": 0}, "on_each_pair's_order": {"agree": 1, "disagree": 0}, "mean_difference": 0.275, "mean_absolute_difference_as_percent_of_the_mean_size": 5.8, "mean_absolute_difference_in_changes_between_members_as_percent_of_their_mean_size": 6.0}, "HSE06 against r²SCAN": {"on_each_member's_sign": {"agree": 2, "disagree": 0}, "on_each_pair's_order": {"agree": 1, "disagree": 0}, "mean_difference": 0.055, "mean_absolute_difference_as_percent_of_the_mean_size": 1.2, "mean_absolute_difference_in_changes_between_members_as_percent_of_their_mean_size": 1.2}}}, {"quantity": "the size of ⁶⁷Zn's C_Q at the nearest metal to an H on metal at charge 0, in MHz", "methods_and_checks": ["Plane-wave PAW DFT in VASP 6.6.1, with the potentials In_d, Ga_d_GW, Zn, O and H, at 450 eV, in a periodic amorphous cell of about 72 metal atoms, made self-consistent at the one k-point (¼, ¼, ¼). Each run begins with a rough one in PBEsol, which in a charged cell gives a BRMIX warning, as it starts from neutral atoms. Every run is a single point at a structure that r²SCAN relaxed in our DFT code, in a cell that a learned potential had quenched. A defect's structure is a minimum from a search about one site. It needn't be the lowest there, nor its charge the stable one. The cell has one defect for about 100 O, and a uniform background cancels any charge. Its O are matched to the perfect film's by the least movement, which also names any vacant site, and a distance from the defect is from the nearest of that site and its H. r²SCAN and LAK are meta-GGAs, and HSE06 is a screened hybrid. A quadrupole coupling, as NMR sees it, is C_Q = eQV_zz/h, where V_zz is the largest principal value in size of the electric field gradient at the nucleus, with the atoms at rest and no spin. η is that tensor's asymmetry, from 0 to 1, and near 1 the sign of C_Q means little. Q is 2.85783 for ²H, −25.58 for ¹⁷O, 772 for ¹¹⁵In, 107 for ⁷¹Ga and 122 for ⁶⁷Zn, in mb (Pyykkö, Mol. Phys. 116, 1328, 2018), the last good to 8%. The cores are frozen, so their polarisation is left out. The atoms described are any H, any hydroxyl's O, the nearest metal to any H on metal and, where electrons are trapped, the nearby metal or pair of metals whose spheres gain most s electrons in r²SCAN. Beside an H, those must also match the metals that hold the electrons in our DFT code. If that leaves no O or no metal, the most changed one is added, which is that within 4 Å whose 1s level the defect moves most, up or down. In, Ga and Zn count as bonded to O within 2.65, 2.35 and 2.5 Å, and to H within 2.45, 2.2 and 2.25, and H to O within 1.3. Against PySCF's r²SCAN with all electrons in 11 small molecules, the gradients at In, Ga and Zn were on average 10 to 12% too small with the usual potentials, and 2 to 4% with semicore ones, which free the next s and p shells. With either they were about 4% too small at O, and 3% too large at H. In four cells of amorphous InGaZnO₄, semicore potentials raised In's by 10%, Ga's by 9% and Zn's by 4%. No value here is corrected for that. In five defects' cells with the usual potentials, a cutoff of 600 eV or four k-points moved an element's in r²SCAN by under 1% on average. No larger cell was tried, and no second code has repeated a film. Against seven measured couplings of Zn, Ga and O in crystalline oxides and hydroxides, r²SCAN's median miss was 20%, which misses our bar of 15%, LAK's 20% and HSE06's 18%. r²SCAN's were 20 to 26% too small at three Ga, 43% at the one Zn, and up to 17% too large at three O. With semicore potentials, which we tried afterwards, its median miss was 18%. We found none at In or H, or in a film."], "members": [{"member": "cell 1, site 123, Zn 38 (3 O and 1 H)", "note": "Its form leaves a lasting rearrangement of the film.", "r²SCAN": 23.5, "LAK": 23.7, "HSE06": 24.4}, {"member": "cell 6, site 131, Zn 27 (3 O and 1 H)", "r²SCAN": 11.5, "LAK": 11.5, "HSE06": 11.7}], "agreement": {"margin": 0.2, "all methods": {"on_each_member's_sign": {"agree": 2, "disagree": 0}, "on_each_pair's_order": {"agree": 1, "disagree": 0}}, "LAK against r²SCAN": {"on_each_member's_sign": {"agree": 2, "disagree": 0}, "on_each_pair's_order": {"agree": 1, "disagree": 0}, "mean_difference": 0.1, "mean_absolute_difference_as_percent_of_the_mean_size": 0.6, "mean_absolute_difference_in_changes_between_members_as_percent_of_their_mean_size": 1.7}, "HSE06 against r²SCAN": {"on_each_member's_sign": {"agree": 2, "disagree": 0}, "on_each_pair's_order": {"agree": 1, "disagree": 0}, "mean_difference": 0.55, "mean_absolute_difference_as_percent_of_the_mean_size": 3.1, "mean_absolute_difference_in_changes_between_members_as_percent_of_their_mean_size": 5.8}}}]}